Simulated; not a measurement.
{"formula": "ZnAs", "space_group": "Pbca", "property": "point defect", "of": {"defect": "Ge on As's site"}, "method": {"name": "HSE06 supercell at one k-point, with the atoms held where r²SCAN left them after a search in PBEsol, and corrected for its size", "program": "VASP 6.6.1, with our DFT code for the band gap and the permittivities, and pydefect 0.10.1 for the correction"}, "notes": ["Charges from +1 to −1 were calculated, in a supercell of 64 atoms whose images lie 11.4 Å apart. There, at one mean-value k-point, away from Γ, VASP relaxed nine defect structures with PBEsol, and then, with r²SCAN, the best at each charge that the defect held. A relaxation stops, often at its first step in the second functional, once it is predicted to gain under 4 meV more in the first or 8 meV in the second, and that gain is counted. One that runs out of steps may have up to 50 meV left. The size correction (after Kumagai and Oba) uses a static permittivity of 21 to 25 by axis.", "Only the nearest neighbours are listed, so longer bonds may be left out.", "A shallow level's depth isn't the hybrid's own, since the model takes its mass and permittivity from the study in r²SCAN."], "structure": {"cell": {"a": 5.676, "b": 7.24, "c": 7.563}, "sites": [["Zn", "8c", 0.0361, 0.1149, 0.1333], ["As", "8c", 0.1367, 0.5738, 0.8991]], "relaxed_in": "r²SCAN", "starting_structure": "a measured one from the Crystallography Open Database"}, "values": {"host_band_gap_eV": 0.9, "stable_charges": [0, -1], "transition_levels": [{"charges": "0/-1", "above_valence_band_eV": 0.0, "below_conduction_band_eV": 0.9, "kind": "shallow acceptor"}]}, "ground_state": {"method": "r²SCAN", "program": "our DFT code", "energy_above_hull_meV_per_atom": 23, "magnetic_order": "none"}, "notes_on_the_results": {"notes": ["VASP then ran HSE06 on two of the defect's structures and on the perfect cell, with the atoms held. Those are the states that were stable in r²SCAN or might become so, and the hybrid hasn't tested any other charge. The valence-band top is the perfect cell's highest level, moved by r²SCAN's step from its k-point to the true top, and the gap of 0.9 eV is HSE06's by our DFT code.", "As the Fermi level rises through the gap, the defect's charge goes from 0 to −1. (0/−1) is shallow: no deeper state of its hole was found, and a hydrogen-like model with a calculated band mass of 0.32 free-electron masses binds it by under 0.01 eV. No positive state was found to be stable in the gap.", "Counting from the valence-band top, the study from r²SCAN's energies, in the same gap, has (0/−1) shallow, under 0.01 eV from the valence-band top by a hydrogen-like model.", "At a charge of −1, it has 4 Zn at 2.43 to 2.57 Å and 1 As at 2.46 Å, where As had 1 As at 2.43 Å and 4 Zn at 2.47 to 2.66 Å.", "The remaining notes are on the crystal's structure and ground state.", "At its size, the gap in r²SCAN is typically 20 to 40% too narrow, by our tests, and can be under half the real one."], "on_the_method": {"known_error": "Only two deep acceptors' levels were checked, which were 0.06 and 0.13 eV deeper than measured."}}, "run_times": {"this_property": ["Our DFT code, r²SCAN single point (16 atoms, 36 k-points): 6 s on 4 vCPUs (Intel Xeon 6975P-C).", "Our DFT code, HSE06 single point with band energies (16 atoms, 54 k-points, bands at 7 k-points): 4.7 min on 16 vCPUs (AMD EPYC).", "Our DFT code, r²SCAN single point with band energies (16 atoms, 64 k-points, bands at 4 k-points): 10 s on 4 vCPUs (Intel Xeon 6975P-C).", "Our DFT code, r²SCAN DFPT Γ-point phonons, permittivity and Born charges with their ground state (16 atoms, 72 k-points, 336-point k-mesh for the density and further k-points of its own for the field's response): 9 s on one H100 GPU.", "pydefect, finite-size charge corrections, 11 runs: 2 to 3 s each on 4 vCPUs (AMD EPYC), summing to 26 s.", "Its runs, timed or not, include those on the perfect crystal, and the semilocal search for the defect's structures."]}}